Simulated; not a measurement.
{"formula": "MnAl", "space_group": "P4/mmm", "property": "vacancy", "of": {"defect": "Mn vacancy", "charge": 0}, "method": {"name": "r²SCAN supercell, relaxed in a fixed cell", "program": "dft", "known_error": "In 25 pure metals the vacancy's energy was 0.3 eV from the measured one on average and up to 1.1 eV off; no alloy or metallic compound was checked, and of magnetic compounds only two oxides, whose O vacancies were 0.3 and 0.9 eV too high."}, "notes": ["It is in an antiferromagnetic supercell of 64 atoms that repeats every 10.6 Å.", "In the compound the chemical potential of Mn is at most its element's, and wherever it is lower, the vacancy costs less by as much.", "The remaining notes are on the crystal's structure and ground state.", "r²SCAN can give a metal moments that are too large, or that the real one lacks, and can choose the wrong order.", "r²SCAN's large moments on Mn made several metals' volumes over 5% too large in our tests."], "values": {"formation_energy_with_its_atom_put_in_its_element_eV": 1.57, "the_same_with_no_atom_moved_eV": 1.63, "element_as": "antiferromagnetic δ-Mn (space group Im-3m, lower in r²SCAN than its usual form)", "change_of_net_moment_muB": 3.3}, "structure": {"cell": {"a": 2.786, "c": 3.578}, "sites": [["Mn", "1a", 0, 0, 0], ["Al", "1d", 0.5, 0.5, 0.5]], "relaxed_in": "r²SCAN", "starting_structure": "a calculated one from the Materials Project"}, "ground_state": {"method": "r²SCAN", "program": "dft", "energy_above_hull_meV_per_atom": 0, "magnetic_order": "antiferromagnetic"}, "notes_on_the_results": {"notes": ["Relaxing moves the nearest atoms: 8 Al by 0.03 Å inwards on average; 4 Mn by 0.05 Å outwards on average.", "A learned potential (PET-OMat) gave DFT its first guess, and found no other low minimum by pushing the atoms around this vacancy."]}, "run_times": {"this_property": ["The learned potential PET-OMat, relaxations of a supercell with a vacancy (63 atoms, 1 defect position): 25 s on 16 vCPUs (Intel Xeon).", "r²SCAN relaxation in a fixed cell, 2 runs (16 k-points, spin-polarised, 3 steps): 72 s (64 atoms) and 2.5 min (63 atoms) on 16 vCPUs.", "r²SCAN single point, 2 runs (4 atoms, spin-polarised): 4 s (256 k-points) and 23 s (3,072 k-points) on 4 vCPUs (AMD EPYC).", "r²SCAN single point, 2 runs (63 atoms, spin-polarised): 94 s (16 k-points) and 3.5 min (192 k-points) on 16 vCPUs.", "Together these used 2.5 vCPU-hours.", "Its runs, timed or not, include those on the perfect crystal, but not any shared ones behind its element's energy."]}}